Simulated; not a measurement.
{"formula": "TaNiSe5", "space_group": "Cmcm", "property": "band gap", "method": {"name": "HSE06, without phonons or spin–orbit coupling, but for the values that name the coupling", "program": "dft", "known_error": "In our tests HSE06 closed several narrow gaps, of up to 0.3 eV, and an optical one of 0.75 eV. A zero can also be false where the real crystal has a lower symmetry."}, "notes": ["The calculation keeps the crystal's symmetry, so it could miss a gap that needs orbitals or charges to order, or atoms to pair."], "structure": {"cell": {"a": 3.437, "b": 12.641, "c": 13.788}, "sites": [["Ni", "4a", 0, 0, 0], ["Ta", "4c", 0, 0.4941, 0.25], ["Se", "4c", 0, 0.8391, 0.25], ["Se", "8f", 0, 0.1023, 0.1441], ["Se", "8f", 0, 0.3969, 0.0742]], "relaxed_in": "r²SCAN+rVV10", "starting_structure": "a guess, made by putting other elements into another crystal's structure, and relaxing or resizing it with learned potentials"}, "values": {"band_gap_eV": 0.0, "band_gap_with_spin_orbit_eV": 0.0}, "ground_state": {"method": "r²SCAN+rVV10", "program": "dft", "energy_above_hull_meV_per_atom": 6, "band_gap_eV": 0.0, "band_gap_with_spin_orbit_eV": 0.0, "magnetic_order": "none"}, "notes_on_the_results": {"notes": ["When HSE06 is made self-consistent with spin–orbit coupling, there is still no gap."]}, "run_times": {"this_property": ["HSE06 single point with band energies (14 atoms, 54 k-points, bands at 9 k-points): 50 s on 16 vCPUs (AMD EPYC).", "HSE06 single point (14 atoms, 54 k-points): 48 s on 16 vCPUs (Intel Xeon).", "r²SCAN+SOC single point with band energies (14 atoms, 96 k-points, with a search for the band edges over many further k-points): 65 s on 16 vCPUs (AMD EPYC).", "HSE06+SOC single point with band energies (14 atoms, 54 k-points, bands at 3 k-points): 9.0 min on 16 vCPUs (AMD EPYC).", "r²SCAN single point (14 atoms, 40 k-points): 10 s on 4 vCPUs (AMD EPYC).", "r²SCAN single point (14 atoms, 324 k-points): 16 s on 16 vCPUs (AMD EPYC).", "r²SCAN single point with band energies (14 atoms, 225 k-points, bands at 153 k-points): 23 s on 16 vCPUs (AMD EPYC).", "Together these used 3.3 vCPU-hours."]}}